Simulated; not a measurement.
{"formula": "Ag10Ge3S11", "space_group": "P-1", "property": "relaxed structure and formation energy", "method": {"name": "r²SCAN", "program": "dft", "known_error": "On compounds other than oxides and halides in our tests, it missed measured formation enthalpies by 0.06 eV per atom and volumes by 1.6% on average. Its competing phases and elements may have used any of our builds. Put on one zero, their energies agreed within 0.13 meV per atom in nine of ten, but about one magnetic run in fifty ended in another state."}, "notes": ["A learned potential took the relaxation's first steps, and DFT finished it. No distortion of lower symmetry was looked for, except any that an order of spins or orbitals brings, so the crystal may be unstable against one.", "The hull is built from a list of measured and predicted phases of these elements, in the same method. Most of those were relaxed by a learned potential and then loosely by DFT, which in a few left the potential's cell as it was.", "In our tests the cohesive energies of 22 transition metals missed by 0.4 eV per atom on average, and a compound carries its elements' errors in proportion.", "A label such as Ag1 counts that element's sites, in the structure's order.", "The formation energy is relative to fcc Ag, diamond Ge and orthorhombic S₈.", "Our list of phases has no other structure of this formula, so none was compared.", "r²SCAN puts Cu's and Ag's filled d levels too high, so such a compound's gap is typically 0.6 to 1.1 eV too narrow, and can close."], "structure": {"cell": {"a": 6.477, "b": 12.462, "c": 13.691, "alpha": 69.1, "beta": 80.61, "gamma": 79.34}, "sites": [["Ag", "2i", 0.0079, 0.265, 0.3139], ["Ag", "2i", 0.061, 0.6894, 0.4701], ["Ag", "2i", 0.1016, 0.9652, 0.6527], ["Ag", "2i", 0.209, 0.5831, 0.0335], ["Ag", "2i", 0.2369, 0.4003, 0.8299], ["Ag", "2i", 0.29, 0.8373, 0.1227], ["Ag", "2i", 0.2838, 0.3591, 0.6298], ["Ag", "2i", 0.3201, 0.0258, 0.8994], ["Ag", "2i", 0.3316, 0.7312, 0.8104], ["Ag", "2i", 0.3995, 0.9653, 0.2949], ["Ge", "2i", 0.1953, 0.181, 0.0641], ["Ge", "2i", 0.2982, 0.5154, 0.3017], ["Ge", "2i", 0.4849, 0.2067, 0.4598], ["S", "2i", 0.0261, 0.3349, 0.1064], ["S", "2i", 0.0302, 0.5277, 0.6614], ["S", "2i", 0.1062, 0.0135, 0.1808], ["S", "2i", 0.1089, 0.2057, 0.9057], ["S", "2i", 0.1823, 0.8682, 0.5148], ["S", "2i", 0.2819, 0.1532, 0.6133], ["S", "2i", 0.3228, 0.6872, 0.3084], ["S", "2i", 0.3951, 0.1719, 0.3283], ["S", "2i", 0.4554, 0.8217, 0.9462], ["S", "2i", 0.4757, 0.4971, 0.1537], ["S", "2i", 0.4842, 0.3977, 0.4341]], "relaxed_in": "r²SCAN", "before_relaxation": {"source": "a guess, made by putting other elements into another crystal's structure, and relaxing or resizing it with learned potentials", "space_group": "P-1", "cell": {"a": 6.508, "b": 12.526, "c": 13.675, "alpha": 69.25, "beta": 80.55, "gamma": 78.97}, "sites": [["Ag", "2i", 0.0016, 0.2669, 0.3122], ["Ag", "2i", 0.0581, 0.6905, 0.4701], ["Ag", "2i", 0.1121, 0.96, 0.6553], ["Ag", "2i", 0.2128, 0.5826, 0.0336], ["Ag", "2i", 0.2529, 0.3938, 0.8334], ["Ag", "2i", 0.283, 0.8314, 0.1243], ["Ag", "2i", 0.2867, 0.3589, 0.6306], ["Ag", "2i", 0.3123, 0.0257, 0.8944], ["Ag", "2i", 0.3323, 0.7343, 0.8102], ["Ag", "2i", 0.3973, 0.9676, 0.3004], ["Ge", "2i", 0.198, 0.1782, 0.0649], ["Ge", "2i", 0.2914, 0.5141, 0.3037], ["Ge", "2i", 0.4811, 0.2077, 0.4605], ["S", "2i", 0.0231, 0.3325, 0.1056], ["S", "2i", 0.0346, 0.5281, 0.6616], ["S", "2i", 0.1125, 0.0123, 0.183], ["S", "2i", 0.113, 0.206, 0.9049], ["S", "2i", 0.186, 0.8667, 0.5149], ["S", "2i", 0.2788, 0.1535, 0.6137], ["S", "2i", 0.3181, 0.6854, 0.3093], ["S", "2i", 0.3917, 0.1742, 0.3282], ["S", "2i", 0.4541, 0.8234, 0.9454], ["S", "2i", 0.4739, 0.4949, 0.1565], ["S", "2i", 0.4778, 0.3971, 0.4355]]}}, "values": {"formation_energy_eV_per_atom": -0.268, "energy_above_hull_meV_per_atom": 1, "cohesive_energy_eV_per_atom": 3.3, "band_gap_eV": 1.2, "gap_is_direct": false, "least_direct_gap_eV": 1.44, "density_g_per_cm3": 5.43, "volume_Å3_per_atom": 21.02, "magnetic_order": "none", "dimensions_of_bonding": 3, "is_polar": false, "nearest_neighbours_Å": {"Ge–S": 2.18, "Ag–S": 2.41}, "neighbours": {"Ag1": "4 S at 2.57 to 2.68 Å and 3 Ag (1 at 2.94, 1 at 2.98 and 1 at 3.15 Å) [AgS₄, with angles of 97 to 142°]", "Ag2": "5 S (4 at 2.56 to 2.78 and 1 at 3.26 Å) and 2 Ag at 3.05 and 3.15 Å [1 more S at 3.78 Å]", "Ag3": "5 S (3 at 2.52 to 2.66 and 2 at 3.09 to 3.39 Å) and 3 Ag (1 at 2.94, 1 at 3.21 and 1 at 3.23 Å) [1 more S at 3.84 Å]", "Ag4": "6 S (2 at 2.41 to 2.45 and 4 at 3.28 to 3.38 Å, the nearest two 172° apart) and 2 Ag at 3.01 and 3.19 Å [1 more S at 4.04 Å]", "Ag5": "3 S (1 at 2.51, 1 at 2.52 and 1 at 2.69 Å) and 2 Ag at 2.92 and 3.19 Å [AgS₃, flat, with angles of 108, 111 and 140°; 1 more S at 3.39 Å]", "Ag6 and Ag7": "4 S at 2.54 to 2.85 Å and 2 Ag at 2.92 to 3.22 Å [AgS₄, with angles of 81 to 140°]", "Ag8": "3 S (2 at 2.42 and 1 at 3.31 Å, the nearest two 161° apart) and 3 Ag (1 at 2.94, 1 at 3.12 and 1 at 3.22 Å) [2 more S at 3.69 to 3.70 Å]", "Ag9": "4 S at 2.50 to 2.79 Å and 3 Ag (1 at 2.98, 1 at 3.01 and 1 at 3.21 Å) [AgS₄, with angles of 89 to 159°]", "Ag10": "4 S at 2.51 to 3.03 Å and 2 Ag at 2.94 and 3.23 Å [AgS₄, with angles of 81 to 157°; 2 more S at 3.53 Å]", "Ge1, Ge2 and Ge3": "4 S at 2.18 to 2.28 Å [GeS₄ tetrahedron, angles 101 to 118°]", "S1, S3, S8, S9 and S10": "1 Ge at 2.18 to 2.24 Å and 4 Ag (3 at 2.41 to 2.79 and 1 at 3.28 to 3.39 Å)", "S2 and S6": "1 Ge at 2.22 to 2.24 Å and 4 Ag at 2.53 to 2.78 Å", "S4": "1 Ge at 2.23 Å and 4 Ag (2 at 2.42 to 2.51, 1 at 2.85 and 1 at 3.30 Å)", "S5": "1 Ge at 2.21 Å and 5 Ag at 2.52 to 3.09 Å", "S7": "1 Ge at 2.21 Å and 3 Ag (1 at 2.56, 1 at 2.58 and 1 at 2.71 Å)", "S11": "2 Ge at 2.25 and 2.28 Å (112° apart) and 2 Ag at 2.70 and 3.26 Å"}, "shortest_distances_of_other_pairs_Å": {"Ag–Ge": 3.38, "Ge–Ge": 3.76}, "lowest_mixture_of_other_formulas": [{"formula": "Ag2GeS3", "space_group": "Cc", "share_of_atoms": 0.583, "formation_energy_eV_per_atom": -0.301, "structure_is_from": "our own calculations"}, {"formula": "Ag8GeS6", "space_group": "Pna2_1", "share_of_atoms": 0.417, "formation_energy_eV_per_atom": -0.225, "structure_is_from": "the Materials Project"}], "energy_above_that_mixture_meV_per_atom": 1}, "measured": ["Measured on Ag10Ge3S11 (monoclinic, Cc): density 5.434 g/cm³ (calculated from lattice parameters, X-ray)."], "notes_on_the_results": {"notes": ["Through its 3 to 6 S, each Ag shares a face with 0 to 1 Ag, edges with 0 to 4 Ag and 0 to 1 Ge, and corners with 7 to 11 Ag (Ag–S–Ag 64 to 177°) and 2 to 4 Ge. Through its 4 S, Ge1 shares an edge with 1 Ag, and corners with 14 Ag. Through its 4 S, Ge2 shares corners with 13 Ag and 1 Ge (Ge–S–Ge 112°). Through its 4 S, Ge3 shares edges with 4 Ag, and corners with 7 Ag and 1 Ge (Ge–S–Ge 112°).", "The relaxed crystal is itself among the listed phases, one built by analogy with a form of Ag₁₀Si₃S₁₁.", "No moments survive from a start with parallel spins.", "The band gap is indirect, from a point near k = (0.5, 0.56, 0.33) to Γ. The least direct gap lies at Γ. Here k is in the reciprocal axes of the conventional cell."]}, "run_times": {"relaxation_and_ground_state": ["The learned potential PET-MAD, first guess at the structure, which DFT may not use (48 atoms): 14 s on 4 vCPUs (AMD EPYC).", "r²SCAN single point, 2 runs (48 atoms): 28 s (12 k-points, spin-polarised) and 61 s (48 k-points) on 16 vCPUs (Intel Xeon).", "r²SCAN relaxation (48 atoms, 12 k-points, 7 steps): 57 s on 16 vCPUs (Intel Xeon).", "r²SCAN single point with band energies, 3 runs (48 atoms, 12 k-points): from 14 s (bands at 15 k-points) to 60 s (bands at 86 k-points) on 16 vCPUs, summing to 2.2 min.", "Together these used 75 vCPU-minutes."]}}